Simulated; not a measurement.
{"material": "GaN with Mg on 8.33% of the cation sites and Hf on 8.33% of the cation sites, as a (0001) film at +2% biaxial strain", "wanted": "its permittivity, stiffness and piezoelectric constants", "series": ["GaN with 4 Mg on cation sites and 4 X on cation sites, in a cell of 48 formula units, as a film at +2% strain: the element X changes", "GaN with 4 Mg on cation sites and 4 Hf on cation sites, in a cell of 48 formula units, as a film: the strain changes", "GaN with 4 X on cation sites and 4 Hf on cation sites, in a cell of 48 formula units, as a film at +2% strain: the element X changes", "GaN with n Mg on cation sites and n Hf on cation sites, in a cell of 48 formula units, as a film at +2% strain: the number n changes"], "method": "Plane-wave PAW DFT in our DFT code, at 0 K, in a neutral periodic cell of 48 formula units, Ga40Mg4Hf4N48, with a smooth cutoff centred at 570 eV (510 in HSE06). Structures were searched with the learned potential PET-MAD, and relaxed on the forces of r²SCAN+rVV10. The cations are in one fixed quasi-random arrangement. The film is a bulk cell with no surfaces, whose plane is held at this strain from the same composition's stress-free wurtzite phase (positive is tensile). Its height is free. Values in r²SCAN, PBEsol and LDA are each relaxed again in that functional, on its own lattice. Gaps are between the last filled and the first empty level on four k-points that include Γ, after a search for lower electronic states, and HSE06's are on the r²SCAN+rVV10 structures. Optical permittivities and Born charges are by perturbation theory, on k-points that our DFT code refines. The ions' harmonic response, the stiffness and the Berry phases are by finite differences on a shifted 2×2×2 k-mesh.", "definitions": "Permittivities are relative and at fixed strain, stiffnesses are at fixed field, and piezoelectric constants are the proper ones. All are those of one domain, with no part from moving walls, hopping defects or a change of phase. Axis 3 is c, from a cation to the anion that it bonds along c, and the tensors are averaged about it. d33f = e33/C33 and e31f = e31 − e33·C13/C33 are a clamped film's, kt² = e33²/(e33² + ε₀·ε33·C33), and the sound speed is the longitudinal one at open circuit. Stiffnesses are the slopes of the stress in the strained state, and C13 is that of σ3. The effective polar frequency is that at which one vibration with all the Born charges' strength would give the ions' part of the permittivity. The shifts are means along axis 3, for a field or a strain along it, and linearity is tested only there. Coordinations are Hoppe's effective ones.", "known_errors": ["Mean errors of r²SCAN+rVV10 against measurements at room temperature, with marks that were set beforehand: undoped wurtzites' stiffness, 5% on 15 values (mark 10%); undoped wurtzites' piezoelectric constants, 17% on 6 values (mark 20%); undoped wurtzites' static permittivity, 8% on 5 values (mark 15%); d33 in wurtzite alloys other than AlScN, 57% on 4 values (mark 30%), which misses; their gain in d33, 37% on 6 changes with doping (mark 50%); wurtzites' optical permittivity, 12% on 11 values (mark 10%) and 37% on 5 changes with doping (mark 50%), which misses.", "For GaN alone, the sizes were off by these amounts: static permittivity +0 to +1% (2 values); stiffness −2 to +5% (5 values); optical permittivity +1% (1 value).", "Most alloys' measured values are films' or resonators', and laboratories differ by up to about half, so that error may not all be the method's. Strained films, GaN's piezoelectric constants and hosts other than AlN, GaN and ZnO weren't checked against measurements.", "Against denser k-meshes, in three alloys, the semilocal permittivities, stiffnesses and e33 moved by 0.2% at most, and the shears' e by under 2%.", "In 8 polar cells VASP, along our DFT code's patterns of shifts, differed on average by 12.6% in the ions' part of ε33, 1.2% in e33 and 0.3% in C33.", "In 12 nitride alloys, the standard deviation between two or three quasi-random arrangements was 0 to 8% in e33, 1 to 12% in d33f and 0 to 5% in ε33."], "phases": {"wurtzite": {"static_permittivity_33": {"r²SCAN+rVV10": 12.52, "r²SCAN": 12.59, "PBEsol": 13.43, "LDA": 12.92}, "static_permittivity_11": {"r²SCAN+rVV10": 10.47, "r²SCAN": 10.56, "PBEsol": 11.12, "LDA": 10.7}, "optical_permittivity_33": {"r²SCAN+rVV10": 5.73, "r²SCAN": 5.72, "PBEsol": 6.3, "LDA": 6.1}, "optical_permittivity_11": {"r²SCAN+rVV10": 5.64, "r²SCAN": 5.63, "PBEsol": 6.16, "LDA": 5.98}, "e33_C_per_m2": {"r²SCAN+rVV10": 1.59, "r²SCAN": 1.51, "PBEsol": 1.57, "LDA": 1.63}, "e31_C_per_m2": {"r²SCAN+rVV10": -0.33, "r²SCAN": -0.29, "PBEsol": -0.32, "LDA": -0.36}, "e15_C_per_m2": {"r²SCAN+rVV10": -0.19, "r²SCAN": -0.16, "PBEsol": -0.18, "LDA": -0.21}, "d33f_pm_per_V": {"r²SCAN+rVV10": 5.55, "r²SCAN": 5.34, "PBEsol": 5.83, "LDA": 5.68}, "e31f_C_per_m2": {"r²SCAN+rVV10": -0.88, "r²SCAN": -0.8, "PBEsol": -0.87, "LDA": -0.94}, "thickness_coupling_kt2_percent": {"r²SCAN+rVV10": 7.4, "r²SCAN": 6.8, "PBEsol": 7.1, "LDA": 7.5}, "C33_GPa": {"r²SCAN+rVV10": 286, "r²SCAN": 284, "PBEsol": 269, "LDA": 288}, "C11_GPa": {"r²SCAN+rVV10": 295, "r²SCAN": 292, "PBEsol": 278, "LDA": 296}, "C12_GPa": {"r²SCAN+rVV10": 111, "r²SCAN": 106, "PBEsol": 104, "LDA": 113}, "C13_GPa": {"r²SCAN+rVV10": 99, "r²SCAN": 95, "PBEsol": 94, "LDA": 101}, "C44_GPa": {"r²SCAN+rVV10": 92, "r²SCAN": 92, "PBEsol": 86, "LDA": 90}, "sound_speed_along_c_km_per_s": {"r²SCAN+rVV10": 7.08, "r²SCAN": 7.06, "PBEsol": 6.88, "LDA": 7.03}, "gap_eV": {"r²SCAN+rVV10": 2.06, "r²SCAN": 2.06, "PBEsol": 1.6, "LDA": 1.81, "HSE06": 2.89}, "lattice_constants_A": {"r²SCAN+rVV10": [3.293, 5.12], "r²SCAN": [3.3, 5.134], "PBEsol": [3.298, 5.13], "LDA": [3.267, 5.083]}, "what_explains_them_in_r²SCAN+rVV10": {"c_over_a": 1.555, "mean_u": 0.3868, "least_and_most_buckling_of_a_column_A": [0.4, 0.63], "volume_per_cation_site_A3": 24.04, "density_g_per_cm3": 6.147, "by_element": {"Ga": {"coordination": 4.0, "bond_A": 1.968, "bader_charge_e": 1.65, "born_charge_11_33_e": [2.69, 2.8], "shift_against_N_pm_per_MV_per_cm": 0.29, "shift_against_N_pm_per_percent_of_strain": 1.02}, "Mg": {"coordination": 4.0, "bond_A": 2.084, "bader_charge_e": 1.7, "born_charge_11_33_e": [1.88, 2.11], "shift_against_N_pm_per_MV_per_cm": 0.32, "shift_against_N_pm_per_percent_of_strain": 1.45}, "Hf": {"coordination": 4.0, "bond_A": 2.058, "bader_charge_e": 2.35, "born_charge_11_33_e": [3.47, 4.19], "shift_against_N_pm_per_MV_per_cm": 0.49, "shift_against_N_pm_per_percent_of_strain": 2.44}, "N": {"coordination": 3.9, "bond_A": 1.983, "bader_charge_e": -1.71, "born_charge_11_33_e": [-2.69, -2.86]}}, "mean_stress_in_the_plane_GPa": 7.2, "effective_polar_frequency_11_33_per_cm": [515, 463], "ions'_part_of_the_permittivity_33": {"linear": 6.79, "between fields of ±1 MV/cm": 6.79}, "with_the_ions_clamped": {"e33_C_per_m2": -0.74, "C33_GPa": 395}, "ions'_part_of_e33_C_per_m2": {"linear": 2.32, "between strains of ±0.5%": 2.32}}}}, "changes": {"from": "GaN with Mg on 8.33% of the cation sites and Hf on 8.33% of the cation sites, as a (0001) film at 0% biaxial strain", "the wurtzite phase's static permittivity along c": {"r²SCAN+rVV10": 0.64, "r²SCAN": 0.64, "PBEsol": 0.75, "LDA": 0.7, "methods_agree_on_the_sign": "yes"}, "the wurtzite phase's e33, in C/m²": {"r²SCAN+rVV10": 0.34, "r²SCAN": 0.34, "PBEsol": 0.34, "LDA": 0.33, "methods_agree_on_the_sign": "yes"}, "the wurtzite phase's d33 with its plane clamped, in pm/V": {"r²SCAN+rVV10": 1.69, "r²SCAN": 1.68, "PBEsol": 1.8, "LDA": 1.69, "methods_agree_on_the_sign": "yes"}, "the wurtzite phase's thickness coupling kt², in %": {"r²SCAN+rVV10": 3.0, "r²SCAN": 2.9, "PBEsol": 2.9, "LDA": 2.9, "methods_agree_on_the_sign": "yes"}, "the wurtzite phase's C33, in GPa": {"r²SCAN+rVV10": -37, "r²SCAN": -36, "PBEsol": -35, "LDA": -37, "methods_agree_on_the_sign": "yes"}}, "r²SCAN+rVV10_structure_of_the_wurtzite_phase": {"cell_A": [[9.879, 0.0, 0.0], [0.0, 11.408, 0.0], [0.0, 0.0, 10.241]], "fractional_positions": {"Ga": "0.9994 0.9991 0.9988; 0.1665 0.2467 0.9983; 0.0019 0.1622 0.2517; 0.1641 0.4082 0.2503; 0.9993 0.9986 0.5027; 0.1652 0.2448 0.5032; 0.9997 0.1662 0.7503; 0.1660 0.4135 0.7500; 0.0051 0.5022 0.9955; 0.1606 0.7553 0.9958; 0.0014 0.6716 0.2547; 0.1626 0.9236 0.2536; 0.9970 0.5003 0.5060; 0.1610 0.7577 0.5053; 0.0008 0.6687 0.7486; 0.1666 0.9195 0.7502; 0.3331 0.9994 0.9994; 0.5014 0.2495 0.9987; 0.3323 0.1673 0.2515; 0.5001 0.4042 0.2519; 0.5011 0.2425 0.5045; 0.3350 0.1619 0.7507; 0.3336 0.4932 0.9999; 0.4996 0.7557 0.9917; 0.5026 0.9282 0.2549; 0.5029 0.7581 0.5072; 0.4976 0.9186 0.7506; 0.8321 0.2455 0.9951; 0.6658 0.1597 0.2521; 0.6685 0.9981 0.5040; 0.8333 0.2453 0.5046; 0.6649 0.1661 0.7514; 0.8345 0.4172 0.7535; 0.6616 0.4984 0.9910; 0.8391 0.7534 0.9952; 0.8343 0.9237 0.2524; 0.6716 0.4991 0.5093; 0.8363 0.7530 0.5052; 0.6694 0.6693 0.7503; 0.8356 0.9178 0.7522", "Mg": "0.3324 0.0016 0.4989; 0.5000 0.4124 0.7486; 0.3313 0.6683 0.7570; 0.6670 0.0002 0.9953", "Hf": "0.3285 0.6703 0.2276; 0.3315 0.4991 0.4940; 0.8364 0.4129 0.2416; 0.6690 0.6714 0.2448", "N": "0.9992 0.0020 0.1907; 0.1635 0.2475 0.1902; 0.9985 0.1652 0.4424; 0.1545 0.4122 0.4409; 0.9991 0.0025 0.6925; 0.1656 0.2480 0.6937; 0.9997 0.1662 0.9416; 0.1667 0.4145 0.9431; 0.0091 0.5056 0.1901; 0.1545 0.7593 0.1901; 0.9988 0.6647 0.4440; 0.1567 0.9153 0.4399; 0.9999 0.4995 0.6955; 0.1589 0.7553 0.6931; 0.0011 0.6655 0.9408; 0.1655 0.9185 0.9434; 0.3317 0.0016 0.1941; 0.5021 0.2444 0.1922; 0.3321 0.1778 0.4385; 0.5115 0.4129 0.4438; 0.3312 0.9988 0.6985; 0.4996 0.2393 0.6908; 0.3332 0.1670 0.9442; 0.4976 0.4164 0.9505; 0.3327 0.4883 0.2031; 0.5020 0.7625 0.1895; 0.3326 0.6756 0.4341; 0.5090 0.9152 0.4420; 0.3235 0.4970 0.6867; 0.5077 0.7524 0.6944; 0.3305 0.6642 0.9720; 0.4914 0.9145 0.9402; 0.6689 0.9996 0.1967; 0.8343 0.2408 0.1905; 0.6693 0.1650 0.4432; 0.8343 0.4152 0.4417; 0.6695 0.9996 0.6953; 0.8340 0.2518 0.6940; 0.6666 0.1754 0.9397; 0.8355 0.4179 0.9505; 0.6594 0.4968 0.1899; 0.8422 0.7554 0.1905; 0.6692 0.6655 0.4437; 0.8345 0.9158 0.4436; 0.6763 0.5045 0.6960; 0.8350 0.7511 0.6938; 0.6680 0.6676 0.9484; 0.8426 0.9129 0.9401"}}, "run_times": ["one phase's search with PET-MAD, and its r²SCAN+rVV10 relaxations in our DFT code, 2 runs (96 atoms): 146 to 188 s each on 8 vCPUs (AMD EPYC).", "one phase's r²SCAN+rVV10 relaxations in our DFT code as a clamped film, with starts and steps from PET-MAD (96 atoms): 197 s on 8 vCPUs (Intel Xeon).", "r²SCAN+rVV10 relaxations and responses to fields and strains, for 1 phase, in our DFT code (96 atoms): 135 s on one H100.", "the phases relaxed again in r²SCAN, in our DFT code, with steps from PET-MAD (96 atoms): 133 s on 8 vCPUs (Intel Xeon).", "r²SCAN relaxations and responses to fields and strains, for 1 phase, in our DFT code (96 atoms): 93 s on one H100.", "the phases relaxed again in PBEsol, in our DFT code, with steps from PET-MAD (96 atoms): 218 s on 8 vCPUs (Intel Xeon).", "PBEsol relaxations and responses to fields and strains, for 1 phase, in our DFT code (96 atoms): 78 s on one H100.", "the phases relaxed again in LDA, in our DFT code, with steps from PET-MAD (96 atoms): 102 s on 8 vCPUs (Intel Xeon).", "LDA relaxations and responses to fields and strains, for 1 phase, in our DFT code (96 atoms): 70 s on one H100.", "HSE06 single points in our DFT code, with a search for lower electronic states (96 atoms): 13 s on one H100."]}